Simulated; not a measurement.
{"formula": "Ag2HgGeSe3S", "space_group": "Cm", "property": "surface energy and band edges", "of": {"face": "(1 1 0)", "terminations": ["half a plane of Hg, with Se at 1.11 Å beneath it as cut", "half a plane of Hg, with Se at 0.62 Å beneath it as cut"]}, "method": {"name": "r²SCAN+rVV10 on a slab, with HSE06 for the band edges that are marked so", "program": "dft", "known_error": "We haven't tested such a face's values against measurement."}, "notes": ["The cut leaves half of one plane on each side, and a face that ends in a whole plane can have very different values.", "The cut breaks 5.2 Ag–Se (2.59 to 2.67 Å), 3.9 Hg–Se (2.63 to 2.67 Å) and 1.3 Hg–S (2.77 Å) bonds per nm², for the two new faces together.", "The slab's two sides differ, so its energy and stress are their means, and any pair of numbers is in the order of the terminations.", "The slab is bare and stoichiometric. A learned potential (PET-OMat) chose its cut and starting positions, from which r²SCAN+rVV10 relaxed it, with its middle held. A reconstruction may have been missed.", "The values leave out spin–orbit coupling.", "The remaining notes are on the crystal's structure and ground state.", "r²SCAN+rVV10 puts Cu's and Ag's filled d levels too high, so such a compound's gap is typically 0.6 to 1.1 eV too narrow, and can close."], "caution": "Some of these results are doubtful; see the notes after them.", "structure": {"cell": {"a": 8.222, "b": 8.218, "c": 7.162, "beta": 124.41}, "sites": [["Ag", "4b", 0, 0.2248, 0], ["Hg", "2a", 0.5645, 0, 0.491], ["Ge", "2a", 1.0341, 0, 0.4804], ["Se", "2a", 0.6822, 0, 0.2178], ["Se", "4b", 0.1244, 0.2282, 0.7251], ["S", "2a", 0.1595, 0, 0.2761]], "relaxed_in": "r²SCAN+rVV10", "starting_structure": "a calculated one from the Open Quantum Materials Database", "slab": {"atoms": 64, "thickness_A": 20.9, "surface_cell": {"a": 7.16, "b": 10.95, "gamma": 103.3}}}, "values": {"mean_surface_energy_J_per_m2": 0.39, "ionisation_energy_eV": null, "electron_affinity_eV": null, "mean_tensile_surface_stress_averaged_over_directions_N_per_m": 0.1, "outer_atoms_move_out_from_slab_middle_A": [{"Hg": -1.38}, {"Hg": -0.89}]}, "ground_state": {"method": "r²SCAN+rVV10", "program": "dft", "energy_above_hull_meV_per_atom": 24, "magnetic_order": "none"}, "notes_on_the_results": {"notes": ["Once relaxed, the slab seems to have an electric field inside, which tilts its levels from one face to the other. So its levels are unreliable, and aren't given as values.", "Relaxing moves Hg atoms by up to 1.5 Å, so the values are of a face that has rearranged, and may no longer end as it was cut.", "The remaining notes are on the crystal's structure and ground state.", "The crystal's relaxation moved far from the starting structure."]}, "run_times": {"this_property": ["The learned potential PET-OMat, first guess at the structure, which DFT may not use (8 atoms): 6 s on 4 vCPUs (AMD EPYC).", "The learned potential PET-OMat, screening and relaxations of candidate slabs, 4 runs (at most 128 atoms): from 42 s (1 face) to 3.2 min (13 faces) on 16 vCPUs, summing to 6.6 min.", "r²SCAN+rVV10 single point, 15 runs: from 27 s (16 atoms, 84 k-points) to 4.5 min (64 atoms, 40 k-points, cell with vacuum) on 16 vCPUs (AMD EPYC), summing to 23 min.", "r²SCAN+rVV10 single point, 2 runs (8 atoms): 24 s (150 k-points) and 38 s (144 k-points) on 4 vCPUs (AMD EPYC).", "r²SCAN+rVV10 relaxation in a fixed cell, 5 runs (cell with vacuum): from 74 s (24 atoms, 16 k-points, 10 steps) to 4.8 min (64 atoms, 12 k-points, 9 steps) on 16 vCPUs (AMD EPYC), summing to 14 min.", "r²SCAN+rVV10 single point with band energies, 2 runs (cell with vacuum): 1.8 min (40 atoms, 16 k-points, bands at 20 k-points) and 3.8 min (64 atoms, 12 k-points, bands at 17 k-points) on 16 vCPUs (AMD EPYC).", "r²SCAN+rVV10 single point with band energies, 2 runs (8 atoms, bands at 1 k-point): 14 s (75 k-points) and 17 s (100 k-points) on 4 vCPUs (AMD EPYC).", "HSE06 single point with band energies, 2 runs (8 atoms, 75 k-points): 32 s (bands at 2 k-points) and 42 s (bands at 5 k-points) on 16 vCPUs (AMD EPYC).", "HSE06 single point (8 atoms, 75 k-points): 76 s on 16 vCPUs (AMD EPYC).", "HSE06 single point (48 atoms, 6 k-points, cell with vacuum): 32 min on 32 vCPUs (AMD EPYC).", "Together these used 31 vCPU-hours.", "These runs were for 4 cuts of its faces together."]}}